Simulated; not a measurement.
{"formula": "BiCd2InO6", "space_group": "R3", "property": "effective masses", "method": {"name": "r²SCAN without spin–orbit coupling or phonons, as the bare bands' conductivity masses, averaged over each edge's carriers at 300 K", "program": "Our DFT code and BoltzTraP2 26.3.1"}, "notes": ["A carrier's mass is the harmonic mean over directions.", "The distance to the next band is the least at one k-point, among the states within 0.1 eV of the edge.", "Coordinates of k are in the reciprocal axes of the conventional cell.", "The remaining notes are on the crystal's structure and ground state.", "The gap of an oxide of Zn, Cd, In or tetravalent Sn in r²SCAN is often half the real one."], "caution": "Some of these results are doubtful; see the notes after them.", "structure": {"cell": {"a": 5.609, "c": 14.997}, "sites": [["Bi", "3a", 0, 0, 0], ["Cd", "3a", 0, 0, 0.2136], ["Cd", "3a", 0, 0, 0.484], ["In", "3a", 0, 0, 0.6993], ["O", "9b", 0.0183, 0.3813, 0.2676], ["O", "9b", 0.0484, 0.6817, 0.7591]], "relaxed_in": "r²SCAN", "starting_structure": "a calculated one, made by putting other elements into a structure from the Materials Project or the Crystallography Open Database and relaxing it with the learned potential PET-OMat"}, "values": {"electron_mass_mₑ": 0.18, "electron_density_of_states_mass_mₑ": 0.17, "effective_density_of_conduction_states_at_300_K_per_cm3": 1.8e+18, "conduction_bottom_at": "Γ", "distance_to_the_next_conduction_band_eV": 4.15, "hole_mass_mₑ": 4.2, "hole_masses_by_direction_mₑ": {"in the ab plane": 5.0, "along c": 3.1}, "hole_density_of_states_mass_mₑ": 12, "effective_density_of_valence_states_at_300_K_per_cm3": 1.1e+21, "valence_top_at": "near k = (0.16, −0.09, 0.44)", "distance_to_the_next_valence_band_eV": 0.0}, "ground_state": {"method": "r²SCAN", "program": "our DFT code", "energy_above_hull_meV_per_atom": 0, "magnetic_order": "none"}, "notes_on_the_results": {"notes": ["The gap of these bands, 0.71 eV, is well under HSE06's with spin–orbit coupling, 1.64, so a light band's mass is probably too light.", "The remaining notes are on the crystal's structure and ground state.", "An estimate puts this formula's other structure higher. It rests on a stored DFT result in VASP's r²SCAN, shifted by a fit to the scale of our DFT code's r²SCAN. Only the shift depends on a structure that a learned potential relaxed."], "on_the_method": {"known_error": "We have no test on bands as narrow as its holes', whose masses depend strongly on the functional, and whose real carriers often hop as small polarons."}}, "run_times": {"this_property": ["Our DFT code, r²SCAN single point with band energies, 2 runs (10 atoms, 196 k-points): 12 s (bands at 1 k-point) and 25 s (bands at 74 k-points) on 4 vCPUs (AMD EPYC).", "Our DFT code, r²SCAN single point with band energies, 4 runs (10 atoms, 196 k-points): from 9 s (bands at 265 k-points) to 16 s (bands at 280 k-points) on 16 vCPUs, summing to 54 s.", "BoltzTraP2, band interpolation and Boltzmann transport (10 atoms, 5 bands, 587 irreducible k-points): 8 s on 4 vCPUs (AMD EPYC).", "Together these used 17 vCPU-minutes."]}}